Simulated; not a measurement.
{"formula": "Ba3TeO4Br2", "space_group": "Amm2", "property": "band gap", "method": {"name": "HSE06, without phonons or spin–orbit coupling, but for the values that name the coupling", "program": "dft", "known_error": "In our tests on crystals other than halides to which it gave 4 to 6 eV, HSE06 missed 14 measured band gaps by 0.4 eV on average, nearly always too narrow, and 28 edges of absorption by as much, either way."}, "notes": ["HSE06's band edges were sought on its k-mesh, at points where the ground state's bands lie at or near their edges, and where its own levels pointed to a narrower gap. So a place that symmetry doesn't fix is usually taken from those bands, and is only rough.", "The change that spin–orbit coupling makes to the gap is from HSE06 made self-consistent with it.", "Coordinates of k are in the reciprocal axes of the conventional cell."], "structure": {"cell": {"a": 5.886, "b": 5.886, "c": 13.584}, "sites": [["Ba", "2a", 0, 0, 0], ["Ba", "2a", 0, 0, 0.2971], ["Ba", "2b", 0.5, 0, 0.5069], ["Te", "2b", 0.5, 0, 0.8383], ["Br", "2a", 0, 0, 0.6344], ["Br", "2b", 0.5, 0, 0.1437], ["O", "8f", 0.2774, 0.2233, 0.8913]], "relaxed_in": "r²SCAN+rVV10", "starting_structure": "a calculated one, made by putting other elements into a structure from the Materials Project or the Crystallography Open Database and relaxing it with the learned potential PET-OMat"}, "values": {"band_gap_eV": 4.47, "gap_type": "indirect", "valence_top_at": "near k = (0.5, 0.41, 0)", "conduction_bottom_at": "zone-boundary point k = (0, 0, 1)", "least_direct_gap_eV": 4.82, "least_direct_gap_at": "zone-boundary point k = (0, 0, 1)", "band_gap_with_spin_orbit_eV": 4.45, "least_direct_gap_with_spin_orbit_eV": 4.76}, "ground_state": {"method": "r²SCAN+rVV10", "program": "dft", "energy_above_hull_meV_per_atom": 19, "band_gap_eV": 3.67, "band_gap_with_spin_orbit_eV": 3.65, "magnetic_order": "none"}, "run_times": {"this_property": ["HSE06 single point with band energies, 2 runs (10 atoms): 15 s (36 k-points, bands at 4 k-points) and 16 s (3×3×3 k-mesh, bands at 3 k-points) on 16 vCPUs (AMD EPYC).", "HSE06+SOC single point with band energies (10 atoms, 3×3×3 k-mesh, bands at 3 k-points): 66 s on 16 vCPUs (AMD EPYC).", "Together these used 26 vCPU-minutes."]}}